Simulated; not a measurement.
{"formula": "EuMo6S8", "space_group": "P-1", "property": "magnetic ground state among collinear orders", "method": {"name": "r²SCAN", "program": "dft", "known_error": "On compounds whose moments are Eu's in our tests, it told rightly whether a magnet has a net moment or is an antiferromagnet in 40 of 65, gave a net moment to 25 of the 51 antiferromagnets, and gave moments to all 6 that have no magnetic order. Its competing phases and elements may have used one too. Put on one zero, their energies agreed within 0.13 meV per atom in nine of ten, but about one magnetic run in fifty ended in another state."}, "notes": ["The moments are spins alone, and a site's is that within a sphere whose radius is about 0.4 of its atom's shortest bond.", "A label such as Mo2 counts that element's sites, in the structure's order.", "The polarisation is averaged over about 0.1 eV.", "Eu's filled 4f levels lie too high, and can add states of one spin at the Fermi level, so the polarisation may be far too large.", "The crystal's structure is within 0.1 Å of space group R-3.", "r²SCAN puts Eu's filled 4f levels too high, which narrows the gap of a compound of divalent Eu or closes it, and its volume can be 5% too small.", "r²SCAN can choose the wrong magnetic order in a metal."], "caution": "Some of these results are doubtful; see the notes after them.", "values": {"magnetic_order": "ferromagnetic", "kind_of_order_is_decided_in_this_method": false, "net_moment_μB_per_formula_unit": 6.04, "magnetisation_T": 0.25, "site_moments_μB": {"Eu": 6.64, "Mo2": -0.1, "Mo3": -0.09}, "spin_polarisation_at_fermi_level_percent": 34, "list_of_orders": [{"order": "parallel spins", "energy_meV_per_magnetic_atom": 0}, {"order": "spins opposed in all of the Eu–Eu pairs at 6.53 Å and half at 6.58 Å", "energy_meV_per_magnetic_atom": 3.2}, {"order": "spins opposed in all of the Eu–Eu pairs at 6.53 Å and none at 6.58 Å", "energy_meV_per_magnetic_atom": 3.8}, {"order": "spins opposed in none of the Eu–Eu pairs at 6.53 Å and half at 6.58 Å", "energy_meV_per_magnetic_atom": 4.2}]}, "structure": {"cell": {"a": 6.532, "b": 6.577, "c": 6.586, "alpha": 89.37, "beta": 89.4, "gamma": 88.88}, "sites": [["Eu", "1a", 0, 0, 0], ["Mo", "2i", 0.233, 0.561, 0.42], ["Mo", "2i", 0.4189, 0.23, 0.5615], ["Mo", "2i", 0.4376, 0.5815, 0.7697], ["S", "2i", 0.1262, 0.3791, 0.7446], ["S", "2i", 0.2463, 0.2412, 0.2441], ["S", "2i", 0.2561, 0.8751, 0.6224], ["S", "2i", 0.3788, 0.7423, 0.1262]], "relaxed_in": "r²SCAN", "starting_structure": "a measured one from the Crystallography Open Database"}, "ground_state": {"method": "r²SCAN", "program": "dft", "energy_above_hull_meV_per_atom": 0}, "notes_on_the_results": {"notes": ["By their coarse meshes of k-points, the list's energies can be several meV off.", "The magnetic order is undecided, since the lowest states are too close to rank with confidence. One of them has opposed spins and no net moment, and the values are for another.", "This is the lowest state found from eight collinear starts. The list's distances and energies, per Eu, are from rougher runs with fewer k-points, on the structure relaxed from parallel spins. With the two compared states relaxed and with the full k-points, the best other state lies 3.6 meV per Eu higher. The list leaves out further states, from +4.6 up.", "The ground state's Fermi level lies about 0.4 eV below a gap of about 1.1 eV, with 2 holes between them for every 15 atoms. It isn't a half-metal: the minority spin has a gap of 1.33 eV, but the Fermi level lies 0.24 eV below it."]}}